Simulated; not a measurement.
{"formula": "SrPtGa2Ge", "space_group": "Imm2", "property": "electric field gradients and quadrupole couplings", "method": {"name": "r²SCAN", "program": "dft", "known_error": "These runs use's own PAW data, which differ from the ground state's."}, "notes": ["The gradients are for atoms at rest. Vzz is the tensor's principal value of largest size. A coupling is the size of eQVzz/h, for the isotope's tabulated quadrupole moment Q (Stone, IAEA, INDC(NDS)-0833, 2021). A site's number counts its element's sites in the structure's order.", "Spin–orbit coupling is left out, which can move the gradients at and beside Pt. In our tests it moved some heavy elements' by next to nothing, and Bi's in Bi₂Se₃ by over half.", "We haven't compared a gradient at Pt with measurement, so the known error doesn't cover it."], "caution": "Some of these results are doubtful; see the notes after them.", "structure": {"cell": {"a": 4.242, "b": 4.345, "c": 10.839}, "sites": [["Sr", "2a", 0, 0, 0], ["Pt", "2b", 0, 0.5, 0.2531], ["Ga", "2a", 0, 0, 0.6212], ["Ga", "2b", 0, 0.5, 0.7477], ["Ge", "2a", 0, 0, 0.3816]], "relaxed_in": "r²SCAN", "starting_structure": "a calculated one from the Alexandria database"}, "values": {"sites": {"Sr": {"Vzz_1e21_V_per_m2": -0.54, "asymmetry": 0.26, "isotope": "87Sr", "quadrupole_coupling_size_MHz": 3.99, "highest_NQR_line_MHz": 0.662}, "Pt": {"Vzz_1e21_V_per_m2": 9.38, "asymmetry": 0.65, "Vzz_axis": "along a"}, "Ga1": {"Vzz_1e21_V_per_m2": -3.32, "asymmetry": 0.31, "isotope": "69Ga", "quadrupole_coupling_size_MHz": 13.7, "highest_NQR_line_MHz": 6.98}, "Ga2": {"Vzz_1e21_V_per_m2": -4.52, "asymmetry": 0.02, "isotope": "69Ga", "quadrupole_coupling_size_MHz": 18.7, "highest_NQR_line_MHz": 9.35}, "Ge": {"Vzz_1e21_V_per_m2": -2.84, "asymmetry": 0.93, "isotope": "73Ge", "quadrupole_coupling_size_MHz": 13.5, "highest_NQR_line_MHz": 2.08}}}, "ground_state": {"method": "r²SCAN", "program": "dft", "energy_above_hull_meV_per_atom": 81, "magnetic_order": "none"}, "notes_on_the_results": {"notes": ["By Löwdin's projections in the DFT code, Pt's d orbitals hold 9.05 electrons, and dxy + dx²−y² − (dxz + dyz)/2 − dz² is −0.05, with z along the axis of Vzz. These counts move charge from anions to cations, so they compare only between sites with like neighbours, and to about 0.03 electron. A positive imbalance makes Vzz more positive, but uneven p orbitals, which aren't counted, often outweigh it.", "The gradient at Pt is what is left of large parts that cancel.", "At Sr, Ga1, Ga2 and Ge, a coarser mesh of k-points may change the gradient by up to a quarter, or by 0.04 × 10²¹ V/m² where it is small.", "Where the asymmetry is near 1, Vzz's sign and axis say little."]}, "run_times": {"this_property": ["r²SCAN single point with electric field gradients (5 atoms, 4,000 k-points): 1.9 min on 4 vCPUs (Intel Xeon).", "r²SCAN single point with electric field gradients on a coarser k-mesh as a check (5 atoms, 1,944 k-points): 72 s on 4 vCPUs (Intel Xeon).", "r²SCAN single point (5 atoms, 864 k-points): 40 s on 4 vCPUs (AMD EPYC).", "Together these used 15 vCPU-minutes."]}}